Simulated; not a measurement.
{"formula": "K2CdBiH", "space_group": "P2_1/m", "property": "refractive index and optical absorption", "method": {"name": "r²SCAN with spin–orbit coupling, by independent particles, with the shift that would give HSE06's gap without the coupling, and without excitons, local fields or phonons", "program": "dft", "known_error": "In our tests it missed 15 measured gaps of compounds of Tl, Pb or Bi by 0.4 eV on average, mostly too low, and eight refractive indices were 4% too high."}, "notes": ["Each transition is smeared by 0.1 eV, which limits how well an onset is placed.", "The remaining notes are on the crystal's structure and ground state.", "The ground state's two gaps alone don't show whether spin–orbit coupling has inverted the bands.", "Without spin–orbit coupling, the gap in r²SCAN+rVV10 of a compound of Pb, Bi or Po can be far wider than the real one, as it is in PbTe and Bi₂Te₃.", "With spin–orbit coupling a gap in r²SCAN+rVV10 is usually too narrow, unless the bands are inverted, so it needn't be nearer the real one than the gap without."], "caution": "The crystal's structure or ground state is in some doubt; see the notes after the results.", "values": {"refractive_index_at_long_wavelengths": 2.88, "electronic_permittivity": 8.31, "refractive_index_at_589_nm": 3.23, "refractive_index_at_589_nm_by_polarisation": {"along b": 3.45, "at 35° from a": 2.94, "at 17° from c": 3.5}, "birefringence_at_long_wavelengths": 0.764, "birefringence_at_589_nm": 0.56, "abbe_number": null, "onset_of_direct_absorption_at_1_per_μm_eV": 0.93, "onset_above_band_gap_eV": 0.09, "onset_of_direct_absorption_at_10_per_μm_eV": 1.68, "direct_absorption_at_589_nm_per_μm": 25, "efficiency_of_an_ideal_solar_cell_0.5_μm_thick_by_direct_absorption_percent": 25.4}, "structure": {"cell": {"a": 7.487, "b": 4.887, "c": 8.422, "beta": 108.21}, "sites": [["K", "2e", 0.1289, 0.25, 0.3679], ["K", "2e", 0.2479, 0.25, 0.9508], ["Cd", "2e", 0.5839, 0.25, 0.6814], ["Bi", "2e", 0.6392, 0.25, 0.3265], ["H", "2e", 0.8339, 0.25, 0.8368]], "relaxed_in": "r²SCAN+rVV10", "starting_structure": "a calculated one from the Alexandria database"}, "ground_state": {"method": "r²SCAN+rVV10", "program": "dft", "energy_above_hull_meV_per_atom": 7, "magnetic_order": "none"}, "notes_on_the_results": {"notes": ["Every transition is moved up by 0.21 eV, which without the coupling would make the least direct gap 1.17 eV, as in HSE06. The coupling narrows r²SCAN's least direct gap by 0.28 eV, to 0.68 eV, which the shift makes 0.89 eV. It narrows r²SCAN's band gap by 0.28 eV, and the same change turns the 1.12 eV in HSE06 into 0.84 eV.", "Some polarisation reaches 1 per μm at 0.89 eV, and at 1.58 eV all of them do, a spread of 0.69 eV. The first polarisation lies along b and the last at 48° from a, 90° apart.", "Up to 8 eV, the mean ε₂, smoothed by 0.1 eV, has a peak of 9.0 at 3.6 eV.", "Light of 589 nm lies above the direct gap, so the index there is the real part of a complex one, which we haven't tested and which can change fast with the wavelength. The mean index doesn't rise from 656 nm to 486, where it is 3.35 and 3.07, so it has no Abbe number.", "Sunlight (AM1.5G) offers 52.5 mA/cm² above the band gap of 0.84 eV, of which a film 500 nm thick on a mirror, with no reflection at its front, absorbs 49.9 by direct transitions. With only the radiative loss of a perfect absorber with that gap, a film's efficiency would be 25.4%.", "Without the coupling, by the same functional and shift, absorption would reach 1 per μm at 1.30 eV, which is 0.18 eV above its band gap of 1.12 eV; the spread between polarisations would be 0.89 eV; at 589 nm the absorption would be 18 per μm and the index 3.75; a film's efficiency would be 28.5%.", "The remaining notes are on the crystal's structure and ground state.", "The crystal's relaxation moved far from the starting structure."]}, "run_times": {"this_property": ["r²SCAN single point, 2 runs (10 atoms): 11 s (36 k-points) and 19 s (140 k-points) on 4 vCPUs (Intel Xeon).", "r²SCAN single point with band energies (10 atoms, 80 k-points, bands at 147 k-points): 17 s on 16 vCPUs (Intel Xeon).", "r²SCAN single point with band energies, 3 runs (10 atoms, 80 k-points): from 20 s (bands at 38 k-points) to 24 s (bands at 20 k-points) on 4 vCPUs (Intel Xeon), summing to 65 s.", "HSE06 single point with band energies (10 atoms, 54 k-points, bands at 7 k-points): 23 s on 16 vCPUs (Intel Xeon).", "r²SCAN+SOC single point with band energies (10 atoms, 54 k-points, with a search for the band edges over many further k-points): 20 s on 16 vCPUs (Intel Xeon).", "r²SCAN+SOC ground state and band symmetries (10 atoms, 96 k-points): 64 s on 16 vCPUs (Intel Xeon).", "r²SCAN+SOC single point with independent-particle optics (10 atoms, 150 k-points, 1,200-point k-mesh for the optics, 212 bands): 9.5 min on 16 vCPUs (Intel Xeon).", "r²SCAN single point with independent-particle optics (10 atoms, 150 k-points, 1,200-point k-mesh for the optics, 106 bands): 56 s on 16 vCPUs (Intel Xeon).", "r²SCAN single point with independent-particle optics (10 atoms, 120 k-points, 106 bands, k·p interpolation between the k-points): 1.8 min on 4 vCPUs (Intel Xeon).", "Together these used 3.6 vCPU-hours."]}}